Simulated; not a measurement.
{"formula": "Mn7Fe(PO4)12", "space_group": "P1", "property": "orbital make-up of the electronic states", "method": {"name": "r²SCAN+U (U = 1.7 eV on Mn and 2.5 eV on Fe), with Löwdin's projections of the states", "program": "our DFT code", "known_error": "In our tests on eleven compounds of Cr to Ni, VASP's U, which acts on other orbitals than our DFT code's, gave the d states 1 to 9 points more of the valence edge, in one made the lowest empty state another band's, and moved the d states' centre up by up to 0.4 eV and the anion's p down by up to 0.6 in the five where those were compared, while another choice of orbitals often changes a share by 10 to 60% of itself."}, "notes": ["Our DFT code projects the states on free atoms' orbitals, made orthogonal by Löwdin's method, and our own script averages over energy, so counts and shares are approximate.", "A shell's centre is the mean energy of the middle 80% of its filled states, over all its element's atoms, and its marks are the means around their 10% and 90% points. Its count includes its share of the bonds, so a formally empty shell has one too.", "What a shell has below the lowest energy that is counted, as in the 2s bands of N, O and F, is left out, so its count can be short.", "Energies are from the Fermi level, and states are counted down to −12 eV. A shell may have gaps between its marks, so its centre is a mean and needn't be a level. Weight in a distant band can pull a mark far out, and the centre too.", "The U lowers the filled states of the shell that it acts on and raises the empty ones, so these figures depend on its size.", "Densities of states are of both spins, and are converged to about 5%, except beside narrow peaks and in dips. Those at the Fermi level are averaged over about 0.1 eV, so beside a steep edge they take in its tail.", "The rest of the states lies in shells that aren't named, such as most elements' outer s, or in no orbital, as between the atoms. Most metals' empty p shells aren't projected on, so their neighbours' counts and shares take in part of that weight.", "The remaining notes are on the crystal's structure and ground state.", "r²SCAN+U can choose the wrong magnetic order, or give one to a crystal that really has none."], "caution": "The crystal's structure or ground state is in some doubt; see the notes after the results.", "structure": {"cell": {"a": 8.374, "b": 8.116, "c": 11.435, "alpha": 90.96, "beta": 90.15, "gamma": 90.07}, "sites": [["Mn", "1a", 0, 0, 0], ["Mn", "1a", -0.0015, 0.5009, 0.2676], ["Mn", "1a", 0.058, 0.5052, 0.7693], ["Mn", "1a", 0.0565, 1.0012, 0.5024], ["Mn", "1a", 0.4985, 0.502, 1.0027], ["Mn", "1a", 0.5552, 0.0043, 0.766], ["Mn", "1a", 0.5592, 0.4979, 0.5001], ["Fe", "1a", 0.4991, 1.0029, 0.2684], ["P", "1a", 0.1417, 0.8595, 0.2362], ["P", "1a", 0.1437, 0.3618, 0.0292], ["P", "1a", 0.2757, 0.2866, 0.378], ["P", "1a", 0.2796, 0.7875, 0.8763], ["P", "1a", 0.4106, 0.3593, 0.7363], ["P", "1a", 0.4117, 0.8607, 0.5291], ["P", "1a", 0.6466, 0.1473, 0.0322], ["P", "1a", 0.6442, 0.6378, 0.2426], ["P", "1a", 0.7773, 0.7167, 0.8937], ["P", "1a", 0.7793, 0.2173, 0.3955], ["P", "1a", 0.9135, 0.1411, 0.7405], ["P", "1a", 0.9108, 0.6453, 0.5328], ["O", "1a", 0.0467, 0.98, 0.1611], ["O", "1a", 0.028, 0.3785, 0.1312], ["O", "1a", 0.0285, 0.1233, 0.6387], ["O", "1a", 0.0045, 0.5241, 0.6089], ["O", "1a", 0.0895, 0.4732, 0.9291], ["O", "1a", 0.1042, 0.8897, 0.364], ["O", "1a", 0.0975, 0.6824, 0.1981], ["O", "1a", 0.1476, 0.1795, -0.0098], ["O", "1a", 0.151, 0.1909, 0.4454], ["O", "1a", 0.2023, 0.6851, 0.776], ["O", "1a", 0.2002, 0.4402, 0.3243], ["O", "1a", 0.1573, 0.8429, 0.9685], ["O", "1a", 0.2288, 0.3732, 0.7185], ["O", "1a", 0.2455, 0.9147, 0.5694], ["O", "1a", 0.3242, 0.8654, 0.2181], ["O", "1a", 0.3093, 0.4191, 0.0691], ["O", "1a", 0.3995, 0.3422, 0.4685], ["O", "1a", 0.356, 0.9394, 0.8229], ["O", "1a", 0.3459, 0.1874, 0.2739], ["O", "1a", 0.4031, 0.6894, 0.9434], ["O", "1a", 0.4122, 0.68, 0.4882], ["O", "1a", 0.4522, 0.1818, 0.6986], ["O", "1a", 0.451, 0.3884, 0.8646], ["O", "1a", 0.4641, 0.9795, 0.4326], ["O", "1a", 0.5275, 0.6224, 0.1404], ["O", "1a", 0.5548, 0.022, 0.1052], ["O", "1a", 0.5066, 0.4797, 0.6616], ["O", "1a", 0.5296, 0.8789, 0.6309], ["O", "1a", 0.6002, 0.1181, 0.9046], ["O", "1a", 0.5926, 0.5211, 0.34], ["O", "1a", 0.6022, 0.3226, 0.0702], ["O", "1a", 0.6489, 0.8182, 0.2834], ["O", "1a", 0.7063, 0.3186, 0.497], ["O", "1a", 0.6556, 0.8216, 0.8295], ["O", "1a", 0.6984, 0.5654, 0.9456], ["O", "1a", 0.6588, 0.1654, 0.3006], ["O", "1a", 0.7453, 0.0893, 0.7018], ["O", "1a", 0.7289, 0.633, 0.5495], ["O", "1a", 0.8292, 0.1363, 0.0433], ["O", "1a", 0.81, 0.5829, 0.2001], ["O", "1a", 0.8982, 0.6604, 0.8017], ["O", "1a", 0.8562, 0.0637, 0.4457], ["O", "1a", 0.9048, 0.3128, 0.3265], ["O", "1a", 0.853, 0.8192, 0.9949], ["O", "1a", 0.912, 0.3238, 0.7801], ["O", "1a", 0.9541, 0.8221, 0.5703], ["O", "1a", 0.9527, 0.6145, 0.4052], ["O", "1a", 0.9677, 0.0289, 0.8395]], "relaxed_in": "r²SCAN+U (U = 1.7 eV on Mn and 2.5 eV on Fe)", "starting_structure": "a calculated one from the Materials Project"}, "values": {"filled_shells": {"Mn 3d": {"electrons_per_atom": 4.7, "centre_eV": -4.25, "lower_mark_eV": -6.7, "upper_mark_eV": -1.2}, "Fe 3d": {"electrons_per_atom": 5.6, "centre_eV": -5.92, "lower_mark_eV": -7.8, "upper_mark_eV": -2.1}, "P 3p": {"electrons_per_atom": 1.0, "centre_eV": -5.12, "lower_mark_eV": -6.7, "upper_mark_eV": -2.1}, "O 2p": {"electrons_per_atom": 4.9, "centre_eV": -2.95, "lower_mark_eV": -6.8, "upper_mark_eV": -0.5}}, "states_at_the_fermi_level_per_eV_per_atom": 0.33, "mean_states_per_eV_per_atom_in_ranges_from_the_fermi_level": {"−1.5 to 0 eV": 0.75, "−0.3 to 0 eV": 0.65, "0 to 0.3 eV": 0.17, "0 to 1.5 eV": 0.049}, "shares_at_the_fermi_level_percent": {"O 2p": 95, "Mn 3d": 3, "the rest": 1}, "states_at_the_fermi_level_per_eV_per_atom_of_its_element": {"Mn 3d": 0.11, "Fe 3d": 0.059, "P 3p": 0.004, "O 2p": 0.44}}, "ground_state": {"method": "r²SCAN+U", "program": "our DFT code", "energy_above_hull_meV_per_atom": 97, "magnetic_order": "ferrimagnetic", "kind_of_order_is_decided_in_this_method": false}, "notes_on_the_results": {"notes": ["Within 1.5 eV of the Fermi level the density of states, per eV and atom and averaged over about 0.1 eV, is highest (1.01) at −0.35 eV. Within 1.5 eV of the Fermi level it is lowest (0.000) at +1.25 eV.", "The remaining notes are on the crystal's structure and ground state.", "The crystal's relaxation moved far from the starting structure.", "The magnetic order is undecided, since the lowest states are too close to rank with confidence.", "The electrons with a U may settle in several states, and this is the lowest that a search found in this cell.", "The ground state's Fermi level lies about 0.5 eV below a gap of about 1.5 eV, with 5 holes between them for every 68 atoms.", "The crystal comes out as a metal with its U, which suits insulators: a U favours moments, and an order of charges or orbitals that would open a gap can be missed."]}, "run_times": {"this_property": ["Our DFT code, r²SCAN+U single point with density of states (68 atoms, 75 k-points, 384-point k-mesh for the density of states, spin-polarised): 70 min on 16 vCPUs (Intel Xeon)."]}}